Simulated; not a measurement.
{"formula": "YTaO4", "space_group": "Cmc2_1", "property": "spin–orbit splittings at the band edges", "method": {"name": "r²SCAN with spin–orbit coupling", "program": "dft", "known_error": "In our tests on 11 semiconductors with no atom heavier than tellurium, r²SCAN's split-off energies were typically 5% under the measured ones (in Carrier and Wei, arXiv:cond-mat/0403409), while its gaps are usually too narrow, and its spin splittings have had only one test against measurement (Sakano et al., arXiv:1205.3005)."}, "notes": ["The bands, and so the gap, were made self-consistent with spin–orbit coupling, with no atom moved.", "Coordinates of k are in the reciprocal axes of the conventional cell.", "The remaining notes are on the crystal's structure and ground state.", "In a wide-gap oxide of Ti, V, Nb, Ta, Mo or W, the gap in r²SCAN is typically 0 to 15% below the measured edge of absorption, by our tests."], "caution": "The crystal's structure or ground state is in some doubt; see the notes after the results.", "structure": {"cell": {"a": 3.847, "b": 15.114, "c": 5.41}, "sites": [["Y", "4a", 0, 0.1918, 0], ["Ta", "4a", 0, 0.4149, 0.0605], ["O", "4a", 0, 0.0981, 0.6164], ["O", "4a", 0, 0.2989, 0.2812], ["O", "4a", 0, 0.3338, 0.7844], ["O", "4a", 0, 0.4757, 0.3987]], "relaxed_in": "r²SCAN", "starting_structure": "a calculated one from the Alexandria database"}, "values": {"r²SCAN_gap_without_the_coupling_eV": 4.12, "r²SCAN_gap_with_the_coupling_eV": 4.08, "valence_top_at": "near k = (0.52, 0.06, 0.33)", "conduction_bottom_at": "Γ", "valence_spin_splitting_meV": 2, "conduction_spin_splitting_meV": 0, "conduction_spin_splitting_coefficient_α_eV_Å": "under 0.05"}, "measured": ["Measured on YTaO4 (phase not stated): optical gap 5.2 eV (luminescence excitation spectrum).", "Measured on YTaO4 (phase not stated): optical gap 5.0 eV (luminescence excitation spectrum).", "Measured on YTaO4 (P2/c): optical gap 5.1 eV (at an unstated temperature, from absorption and luminescence, on a powder)."], "ground_state": {"method": "r²SCAN", "program": "dft", "energy_above_hull_meV_per_atom": 89, "magnetic_order": "none"}, "notes_on_the_results": {"notes": ["Without the coupling, neither edge is a threefold level that lies clear of the other bands, so no split-off energy is given.", "Spins at the valence edge: the band's two branches lie 2.0 meV apart. The edge is a valley away from the k-points at which time reversal makes them meet, so it has no linear coefficient.", "Spins at the conduction edge: the band's two branches lie within 1 meV of each other. Near Γ they have no splitting that is linear in k, or one with a coefficient under 0.05 eV Å. The fit gives about 0.031, which is too small to be resolved here.", "The remaining notes are on the crystal's structure and ground state.", "The crystal lies 89 meV per atom above another structure of this formula, a measured one (COD 1535553) in space group P2/c."]}, "run_times": {"this_property": ["r²SCAN+SOC single point with band energies (12 atoms, 60 k-points, with a search for the band edges over many further k-points): 27 s on 16 vCPUs (AMD EPYC)."]}}